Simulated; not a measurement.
{"series": "Core levels after adsorption of OHx on bare CoSi₂(111), ending in a Si–Co–Si trilayer", "what_changes": "the number of H", "about": "These values are gathered from the members' own records, and the series may have further members that aren't given here. A pair of members is compared in the methods that have both. The methods disagree on it if two put it in opposite orders, each by more than any stated margin, and it's otherwise too close to tell if one is within that margin. Signs are counted likewise. A percentage is null where the mean size is within the margin. Agreement between methods doesn't show that they're right.", "quantities": [{"quantity": "O 1s binding energy from the Fermi level, in eV", "methods_and_checks": ["Plane-wave PAW DFT in VASP 6.6.1, as the difference of total energies with and without a core hole, corrected on a surface for the hole's periodic images. Each functional takes the same structure, which r²SCAN+rVV10 in our DFT code relaxed, mostly from a learned potential's proposal. Each element's binding energies are tied to one measured line, so the functionals' agreement on their size shows little, and it's their changes between members that test them. The runs have a frozen core, and on our test molecules r²SCAN's 2p shifts of Al, Si, P and S were on average 6 to 7% larger than all-electron PySCF's, by up to 0.6 eV, and some metals' were off by as large a share or more. A small shift whose initial- and final-state parts nearly cancel can be off by a larger one. A member with unlike atoms of an element gives the sort that its note names. Unless the quantity names an element, that atom can be of another element from one member to the next, as the one that binds comes first. Outside metals each face has its own zero, its vacuum level, so a change of binding energy between faces includes that of their potentials, and spectra wouldn't show it as it stands. Members can differ in their site and coverage, and their own records have the known errors."], "members": [{"member": "O", "note": "1s of O, bonded to 2 Si of the surface; its sort is unchecked against measurements", "r²SCAN": 530.27, "RPBE": 530.28, "PBEsol": 530.5}, {"member": "OH", "note": "1s of O in OH, bonded to H, and to Si and Co of the surface; its sort is unchecked against measurements", "r²SCAN": 531.97, "RPBE": 531.95, "PBEsol": 532.06}, {"member": "H2O", "note": "1s of O in H2O, bonded to 2 H, and to Si of the surface; its sort is unchecked against measurements", "r²SCAN": 534.11, "RPBE": 534.02, "PBEsol": 534.01}], "agreement": {"margin": 0.1, "all methods": {"on_each_member's_sign": {"agree": 3, "disagree": 0}, "on_each_pair's_order": {"agree": 3, "disagree": 0}}, "RPBE against r²SCAN": {"on_each_member's_sign": {"agree": 3, "disagree": 0}, "on_each_pair's_order": {"agree": 3, "disagree": 0}, "mean_difference": -0.0333, "mean_absolute_difference_as_percent_of_the_mean_size": 0.0, "mean_absolute_difference_in_changes_between_members_as_percent_of_their_mean_size": 2.6}, "PBEsol against r²SCAN": {"on_each_member's_sign": {"agree": 3, "disagree": 0}, "on_each_pair's_order": {"agree": 3, "disagree": 0}, "mean_difference": 0.0733, "mean_absolute_difference_as_percent_of_the_mean_size": 0.0, "mean_absolute_difference_in_changes_between_members_as_percent_of_their_mean_size": 8.6}}}, {"quantity": "shift from the substrate's own line, of a surface atom that the species has changed, in eV", "methods_and_checks": ["Plane-wave PAW DFT in VASP 6.6.1, as the difference of total energies with and without a core hole, corrected on a surface for the hole's periodic images. Each functional takes the same structure, which r²SCAN+rVV10 in our DFT code relaxed, mostly from a learned potential's proposal. Each element's binding energies are tied to one measured line, so the functionals' agreement on their size shows little, and it's their changes between members that test them. The runs have a frozen core, and on our test molecules r²SCAN's 2p shifts of Al, Si, P and S were on average 6 to 7% larger than all-electron PySCF's, by up to 0.6 eV, and some metals' were off by as large a share or more. A small shift whose initial- and final-state parts nearly cancel can be off by a larger one. A member with unlike atoms of an element gives the sort that its note names. Unless the quantity names an element, that atom can be of another element from one member to the next, as the one that binds comes first. Outside metals each face has its own zero, its vacuum level, so a change of binding energy between faces includes that of their potentials, and spectra wouldn't show it as it stands. Members can differ in their site and coverage, and their own records have the known errors."], "members": [{"member": "O", "note": "2p3/2 of surface Si bonded to 2 Co and Si, and to O of the species; its sort is unchecked against measurements", "r²SCAN": -0.1, "RPBE": -0.13, "PBEsol": -0.07}, {"member": "OH", "note": "2p3/2 of surface Co bonded to 7 Si, and to O of the species; its sort is unchecked against measurements", "r²SCAN": -0.34, "RPBE": -0.35, "PBEsol": -0.33}, {"member": "H2O", "note": "2p3/2 of surface Si bonded to 3 Co and 3 Si, and to O of the species; its sort is unchecked against measurements", "r²SCAN": 0.17, "RPBE": 0.13, "PBEsol": 0.15}], "agreement": {"margin": 0.1, "all methods": {"on_each_member's_sign": {"agree": 2, "disagree": 0, "too_close_to_tell": 1}, "on_each_pair's_order": {"agree": 3, "disagree": 0}}, "RPBE against r²SCAN": {"on_each_member's_sign": {"agree": 2, "disagree": 0, "too_close_to_tell": 1}, "on_each_pair's_order": {"agree": 3, "disagree": 0}, "mean_difference": -0.0267, "mean_absolute_difference_as_percent_of_the_mean_size": 13.1, "mean_absolute_difference_in_changes_between_members_as_percent_of_their_mean_size": 5.9}, "PBEsol against r²SCAN": {"on_each_member's_sign": {"agree": 2, "disagree": 0, "too_close_to_tell": 1}, "on_each_pair's_order": {"agree": 3, "disagree": 0}, "mean_difference": 0.00667, "mean_absolute_difference_as_percent_of_the_mean_size": 9.8, "mean_absolute_difference_in_changes_between_members_as_percent_of_their_mean_size": 9.8}}}]}